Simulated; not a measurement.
{"formula": "VS2", "space_group": "P-3m1", "property": "band gap", "method": {"name": "HSE06, without phonons or spin–orbit coupling", "program": "dft", "known_error": "In our tests on 44 magnetic insulators of 3d metals, HSE06 missed the measured gap, mostly an edge of absorption, by 0.7 eV on average, and was usually too wide."}, "notes": ["The least direct gap is taken within one spin.", "HSE06 can open a false gap in a magnetic chalcogenide, pnictide or intermetallic compound of V, Cr, Fe, Co or Ni that is really a metal, or make a real gap far too wide: in one of our tests three times the measured one.", "The remaining notes are on the crystal's structure and ground state.", "A real form can lie above another if it is made at high pressure or temperature. DFT can also misrank two forms, as r²SCAN puts rutile above anatase, and hcp Co above bcc.", "r²SCAN+rVV10 can give a metal moments that are too large, or that the real one lacks, and can choose the wrong order."], "caution": "The crystal's structure or ground state is in some doubt; see the notes after the results.", "structure": {"cell": {"a": 3.257, "c": 5.746}, "sites": [["V", "1a", 0, 0, 0], ["S", "2d", "1/3", "2/3", 0.2472]], "relaxed_in": "r²SCAN+rVV10", "starting_structure": "a calculated one from the Materials Project"}, "values": {"band_gap_eV": 0.4, "gap_type": "between opposite spins", "valence_top_at": "Γ", "conduction_bottom_at": "A", "least_direct_gap_eV": 0.83, "least_direct_gap_at": "A"}, "ground_state": {"method": "r²SCAN+rVV10", "program": "dft", "energy_above_hull_meV_per_atom": 27, "band_gap_eV": 0.0, "magnetic_order": "ferromagnetic", "kind_of_order_is_decided_in_this_method": false}, "notes_on_the_results": {"notes": ["The valence top is in the minority spin, and the conduction bottom in the other.", "The remaining notes are on the crystal's structure and ground state.", "Another structure of this formula, one from the Materials Project in space group P6_3/mmc, lies 13 meV per atom below the crystal.", "The magnetic order is undecided, since the lowest states are too close to rank with confidence.", "The V ions lie on a symmetry axis and, by a rough count from the net moment, may have their d level partly filled, and no run started from a Jahn–Teller distortion that alternates from ion to ion. So r²SCAN+rVV10 could have missed a gap that needs such a distortion, or an order of the orbitals or charges.", "The ground state's bands, in r²SCAN+rVV10, touch or overlap only slightly, and that functional can close a real gap."]}, "run_times": {"this_property": ["HSE06 single point with band energies, 3 runs (3 atoms, 320 k-points, spin-polarised): from 72 s to 96 s (both of those: bands at 8 k-points) on 16 vCPUs (AMD EPYC), summing to 4.2 min.", "PBEsol+U single point, 5 runs (3 atoms, 75 k-points, spin-polarised): 1 to 6 s each on 4 vCPUs, summing to 17 s.", "PBEsol+U search for the lowest filling of the orbitals (3 atoms, 75 k-points, spin-polarised, light settings): 6 s on 4 vCPUs (AMD EPYC).", "Together these used 69 vCPU-minutes."]}}